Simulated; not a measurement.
{"formula": "BaPb3Br4F4", "space_group": "P4mm", "property": "band gap", "method": {"name": "HSE06, without phonons or spin–orbit coupling, but for the values that name the coupling", "program": "dft", "known_error": "In our tests on ten halides of Tl or Pb, HSE06 without spin–orbit coupling missed the measured gap by 0.3 eV on average, either way."}, "notes": ["The change that spin–orbit coupling makes to the gap is from HSE06 made self-consistent with it.", "In our tests on five halides of Tl or Pb, HSE06's gap with the coupling was 0.4 to 1.0 eV narrower than the measured one."], "values": {"band_gap_eV": 3.91, "gap_type": "direct", "valence_top_at": "Γ", "conduction_bottom_at": "Γ", "least_direct_gap_eV": 3.91, "band_gap_with_spin_orbit_eV": 3.53, "least_direct_gap_with_spin_orbit_eV": 3.53}, "structure": {"cell": {"a": 4.278, "c": 15.17}, "sites": [["Ba", "1a", 0, 0, 0], ["Pb", "1a", 0, 0, 0.4976], ["Pb", "1b", 0.5, 0.5, 0.1954], ["Pb", "1b", 0.5, 0.5, 0.684], ["Br", "1a", 0, 0, 0.2722], ["Br", "1a", 0, 0, 0.7608], ["Br", "1b", 0.5, 0.5, 0.421], ["Br", "1b", 0.5, 0.5, 0.9125], ["F", "2c", 0.5, 0, 0.101], ["F", "2c", 0.5, 0, 0.5908]], "relaxed_in": "r²SCAN", "starting_structure": "a calculated one, made by putting other elements into a structure from the Materials Project or the Crystallography Open Database and relaxing it with the learned potential PET-OMat"}, "ground_state": {"method": "r²SCAN", "program": "dft", "energy_above_hull_meV_per_atom": 12, "band_gap_eV": 3.35, "band_gap_with_spin_orbit_eV": 2.97, "magnetic_order": "none"}, "run_times": {"this_property": ["HSE06 single point with band energies, 2 runs (12 atoms): 17 s (18 k-points, bands at 4 k-points) and 17 s (16 k-points, bands at 1 k-point) on 16 vCPUs.", "HSE06+SOC single point with band energies (12 atoms, 16 k-points, bands at 1 k-point): 2.0 min on 16 vCPUs (Intel Xeon).", "Together these used 42 vCPU-minutes."]}}